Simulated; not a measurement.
{"formula": "Rh2AuIn2", "space_group": "P4/mbm", "property": "plasma frequency and Fermi velocity", "method": {"name": "r²SCAN", "program": "The DFT code and BoltzTraP2 26.3.1", "known_error": "In our tests on 28 metals, its plasma frequencies missed the measured ones by 13% in the median and were mostly too high, most of all in the magnets Fe and FeSn, at 1.7 and 2.6 times the measured."}, "notes": ["BoltzTraP2 interpolated the bands from 300 irreducible k-points. The sums over the Fermi surface are at 300 K, without spin–orbit coupling. The plasma frequency is Drude's, unscreened. All electrons are taken to have one mean free path λ, which isn't calculated. Correlations that make electrons heavier are left out."], "structure": {"cell": {"a": 7.417, "c": 3.191}, "sites": [["Rh", "4g", 0.1369, 0.6369, 0], ["Au", "2a", 0, 0, 0], ["In", "4h", 0.3381, 0.8381, 0.5]], "relaxed_in": "r²SCAN", "starting_structure": "a calculated one from the Alexandria database"}, "values": {"plasma_frequency_eV": 4.32, "rms_fermi_velocity_1e5_m_per_s": 5.65, "resistivity_times_mean_free_path_1e-16_ohm_m2": 15.8, "lowest_plasma_frequency_eV": 4.23, "highest_plasma_frequency_eV": 4.5, "resistivity_times_mean_free_path_along_best_axis_1e-16_ohm_m2": 14.4, "resistivity_times_mean_free_path_along_worst_axis_1e-16_ohm_m2": 16.7}, "ground_state": {"method": "r²SCAN", "program": "dft", "energy_above_hull_meV_per_atom": 95, "magnetic_order": "none"}, "notes_on_the_results": {"notes": ["The plasma frequency is 4.23 eV in the ab plane and 4.50 along c, with a root mean square of 4.32. On their own k-mesh, these sums have 0.39 states per eV and atom at the Fermi level.", "The resistivity times λ is 16.7 × 10⁻¹⁶ Ω m² in the ab plane and 14.4 along c, with a harmonic mean of 15.8."]}, "run_times": {"this_property": ["r²SCAN single point with band energies (10 atoms, 252 k-points, bands at 54 k-points): 19 s on 4 vCPUs (Intel Xeon).", "r²SCAN single point with band energies, 4 runs (10 atoms, 252 k-points): from 12 s (bands at 130 k-points) to 17 s (bands at 300 k-points) on 16 vCPUs (Intel Xeon), summing to 59 s.", "BoltzTraP2, band interpolation and Boltzmann transport, 3 runs (10 atoms, 7 bands): from 6 s (130 irreducible k-points) to 7 s (300 irreducible k-points) on 4 vCPUs (Intel Xeon), summing to 20 s.", "Together these used 18 vCPU-minutes."]}}